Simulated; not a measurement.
{"formula": "SnGe3Te4", "space_group": "Pmmm", "property": "surface energy and work function", "of": {"face": "(0 0 1)", "terminations": ["GeTe, with GeTe at 2.07 Å and GeTe at 4.15 Å beneath it as cut", "SnTe, with GeTe at 2.20 Å beneath it as cut"]}, "method": {"name": "r²SCAN+rVV10 on a slab", "program": "dft", "known_error": "In our r²SCAN tests, work functions were 0.2 eV too low on average and up to 0.7 (37 faces of 16 crystals), and five elements' mean surface energies within 21% of measurement; compounds' are untested."}, "notes": ["The surface stress is rough: in our test on one face of a metal, it went from 0.8 to 1.9 N/m with the mesh and the thickness.", "The cut breaks 7.7 Ge–Te (3.04 Å) and 7.7 Sn–Te (3.10 Å) bonds per nm², for the two new faces together.", "The slab's two sides differ, so its energy and stress are their means, and any pair of numbers is in the order of the terminations.", "The slab is bare and stoichiometric. A learned potential (PET-OMat) chose its cut and starting positions, from which r²SCAN+rVV10 relaxed it, with its middle held. A reconstruction may have been missed, and no other thickness was tried.", "The values leave out spin–orbit coupling."], "caution": "Some of these results are doubtful; see the notes after them.", "structure": {"cell": {"a": 4.267, "b": 6.049, "c": 8.554}, "sites": [["Sn", "1a", 0, 0, 0], ["Ge", "1c", 0, 0, 0.5], ["Ge", "2t", 0.5, 0.5, 0.2531], ["Te", "1e", 0, 0.5, 0], ["Te", "1g", 0, 0.5, 0.5], ["Te", "2s", 0.5, 0, 0.2622]], "relaxed_in": "r²SCAN+rVV10", "starting_structure": "a calculated one from the Alexandria database", "slab": {"atoms": 16, "thickness_A": 17.1, "surface_cell": {"a": 4.27, "b": 6.05, "gamma": 90.0}}}, "values": {"mean_surface_energy_J_per_m2": 0.46, "work_function_eV": null, "mean_tensile_surface_stress_averaged_over_directions_N_per_m": 0.6, "outer_atoms_move_out_from_slab_middle_A": [{"Ge": -0.2, "Te": 0.15}, {"Sn": -0.04, "Te": -0.02}]}, "ground_state": {"method": "r²SCAN+rVV10", "program": "dft", "energy_above_hull_meV_per_atom": 53, "magnetic_order": "none"}, "notes_on_the_results": {"notes": ["The crystal has next to no gap, but the slab has one of 0.22 eV, and its Fermi level is taken at the middle of that. So its levels are unreliable, and aren't given as values.", "Relaxed in a learned potential, the crystal itself gains a little by distorting, which may have lowered this surface energy by up to 0.04 J/m².", "Another cut of this face gives 0.45 J/m².", "Another cut of this face gives 0.43 J/m².", "The remaining notes are on the crystal's structure and ground state.", "Another structure of this formula, one from Alexandria in space group Pmn2_1, lies 13 meV per atom below the crystal.", "The ground state's bands, in r²SCAN+rVV10, touch or overlap only slightly, and that functional can close a real gap."]}, "run_times": {"this_property": ["The learned potential PET-OMat, first guess at the structure, which DFT may not use (8 atoms): 15 s on 4 vCPUs (Intel Xeon).", "The learned potential PET-OMat, screening and relaxations of candidate slabs, 4 runs (at most 128 atoms): from 26 s (1 face) to 2.3 min (13 faces) on 16 vCPUs, summing to 4.2 min.", "r²SCAN+rVV10 relaxation in a fixed cell, 6 runs (cell with vacuum): from 26 s (16 atoms, 54 k-points, 4 steps) to 51 s (32 atoms, 18 k-points, 5 steps) on 16 vCPUs (AMD EPYC), summing to 4.1 min.", "r²SCAN+rVV10 single point, 10 runs: from 12 s (8 atoms, 1,008 k-points) to 47 s (32 atoms, 63 k-points, cell with vacuum) on 16 vCPUs (AMD EPYC), summing to 4.9 min.", "r²SCAN+rVV10 single point with band energies, 6 runs (cell with vacuum): from 37 s (16 atoms, 117 k-points, bands at 26 k-points) to 61 s (24 atoms, 63 k-points, bands at 16 k-points) on 16 vCPUs (AMD EPYC), summing to 5.0 min.", "Together these used 4.9 vCPU-hours.", "These runs were for 6 cuts of its faces together."]}}